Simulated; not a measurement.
{"formula": "Ce2AgO2S2", "space_group": "P-3m1", "property": "band gap", "method": {"name": "HSE06, without phonons or spin–orbit coupling", "program": "The DFT code, with its own PAW data", "known_error": "We have no test on such magnets, and in our tests on 44 magnetic insulators of 3d metals HSE06 missed the measured gap by 0.7 eV on average."}, "notes": ["The remaining notes are on the crystal's structure and ground state.", "r²SCAN leaves the 4f electron of trivalent Ce at the Fermi level, which can make an insulator a metal. A partly filled 4f shell has several states in r²SCAN, and a calculation can end in one that is up to 0.1 eV per atom above the lowest.", "r²SCAN can give a metal moments that are too large, or that the real one lacks, and can choose the wrong order."], "caution": "The crystal's structure or ground state is in some doubt; see the notes after the results.", "structure": {"cell": {"a": 3.987, "c": 10.946}, "sites": [["Ag", "1a", 0, 0, 0], ["Ce", "2d", "1/3", "2/3", 0.362], ["O", "2d", "1/3", "2/3", 0.5742], ["S", "2c", 0, 0, 0.2135]], "relaxed_in": "r²SCAN", "starting_structure": "a calculated one from the Alexandria database"}, "values": {"band_gap_eV": 0.2, "gap_type": null, "least_direct_gap_eV": null, "sizes_of_the_largest_moments_within_atomic_spheres_μB": {"Ce": 0.53}}, "ground_state": {"method": "r²SCAN", "program": "dft", "energy_above_hull_meV_per_atom": 78, "band_gap_eV": 0.0, "magnetic_order": "ferromagnetic", "kind_of_order_is_decided_in_this_method": false}, "notes_on_the_results": {"notes": ["By itself the majority spin has a gap of 0.20 eV, and the minority spin one of 3.25.", "The band edges were sought over the whole zone, but the least direct gap wasn't.", "HSE06's state is the lowest that the DFT code found in a search among other orbitals, spin states and valences, in the ground state's cell and magnetic order.", "It lies 0.2 meV per atom below the state that HSE06 reaches without a search, which has no gap.", "So the result hangs on a very small difference in energy.", "Its electrons have less symmetry than the structure, which wasn't relaxed in that state.", "A distortion would probably widen the gap.", "The search can miss a lower state, and doesn't try orders of the charges or orbitals that need a larger cell.", "The gap is from a k-mesh of 144 points, and changes by under 1% on one of 384.", "The remaining notes are on the crystal's structure and ground state.", "The magnetic order is undecided, since the lowest states are too close to rank with confidence."]}, "run_times": {"this_property": ["HSE06 single point (7 atoms, 144 k-points, spin-polarised): 23 s on 16 vCPUs (Intel Xeon).", "HSE06 search for a lower state of the electrons (7 atoms, 144 k-points, spin-polarised): 15 min on 16 vCPUs (Intel Xeon).", "HSE06 single point with a search for the band edges (7 atoms, 144 k-points, spin-polarised): 36 s on 16 vCPUs (Intel Xeon).", "HSE06 single point with a search for the band edges, on a denser k-mesh (7 atoms, 384 k-points, spin-polarised): 2.0 min on 16 vCPUs (Intel Xeon).", "Together these used 4.8 vCPU-hours."]}}